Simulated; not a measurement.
{"formula": "CsNO2", "space_group": "P3_121", "property": "point defect", "of": {"defect": "C on O's site"}, "method": {"name": "HSE06 supercell at one k-point, with the atoms held where r²SCAN left them after a search in PBEsol, and corrected for its size", "program": "VASP 6.6.1, with our DFT code for the band gap and the permittivities, and pydefect 0.10.1 for the correction"}, "notes": ["Charges from 0 to −2 were calculated, in a supercell of 48 atoms whose images lie 9.9 Å apart. There, at one mean-value k-point, away from Γ, VASP relaxed eight defect structures with PBEsol, and then, with r²SCAN, the best at each charge that the defect held. A relaxation stops, often at its first step in the second functional, once it is predicted to gain under 4 meV more in the first or 8 meV in the second, and that gain is counted. One that runs out of steps may have up to 50 meV left. The size correction (after Kumagai and Oba) uses a static permittivity of 6.1 to 6.8 by axis.", "VASP then ran HSE06 on one of the defect's structures and on the perfect cell, with the atoms held. Those are the states that were stable in r²SCAN or might become so, and the hybrid hasn't tested any other charge. The valence-band top is the perfect cell's highest level, moved by r²SCAN's step from its k-point to the true top, and the gap of 4.3 eV is HSE06's by our DFT code.", "Only the nearest neighbours are listed, so longer bonds may be left out.", "The remaining notes are on the crystal's structure and ground state.", "The gap in r²SCAN is typically 20 to 30% too narrow, by our tests."], "caution": "Some of these results are doubtful; see the notes after them.", "structure": {"cell": {"a": 5.934, "c": 7.889}, "sites": [["Cs", "3a", 0.303, 0, "1/3"], ["N", "3b", 0.3166, 0, "5/6"], ["O", "6c", 0.1087, 0.4847, 0.0524]], "relaxed_in": "r²SCAN", "starting_structure": "a calculated one from the Materials Project"}, "values": {"host_band_gap_eV": 4.29, "stable_charges": [0], "further_charges_may_be_stable": true, "transition_levels": []}, "ground_state": {"method": "r²SCAN", "program": "our DFT code", "energy_above_hull_meV_per_atom": 0, "magnetic_order": "none"}, "notes_on_the_results": {"notes": ["The defect is neutral at every Fermi level, with no level found in the gap. No positive state was found to be stable in the gap. No negative state was found to be stable in the gap.", "Counting from the valence-band top, the study from r²SCAN's energies, in the same gap, has no level in the gap.", "At a charge of 0, it has 1 N at 1.18 Å, where O had 1 N at 1.26 Å, and lies 0.5 Å off the site.", "At a charge of 0, HSE06 leaves a force of 1.2 eV/Å, net of any in the perfect cell, on an atom, so that state might gain up to some tenths of an eV by relaxing.", "No run was made at a positive charge, since the search stops where PBEsol shows no level of the defect's own for more holes, so such a state isn't ruled out.", "HSE06 often makes so wide a gap too narrow, by a few tenths of an eV or, in the widest, by over 2 eV, so levels may lie further from one edge or both than is given, and one just inside the true gap may be missed."], "on_the_method": {"known_error": "Only two deep acceptors' levels were checked, which were 0.06 and 0.13 eV deeper than measured."}}, "run_times": {"this_property": ["Our DFT code, r²SCAN single point (12 atoms, 36 k-points): 9 s on 4 vCPUs (Intel Xeon).", "Our DFT code, HSE06 single point with band energies (12 atoms, 36 k-points, bands at 3 k-points): 27 s on 16 vCPUs (AMD EPYC).", "Our DFT code, r²SCAN single point with band energies (12 atoms, 100 k-points, bands at 4 k-points): 20 s on 4 vCPUs (Intel Xeon).", "Our DFT code, r²SCAN DFPT Γ-point phonons, permittivity and Born charges with their ground state (12 atoms, 100 k-points, further k-points of its own for the field's response): 17 s on 16 vCPUs (AMD EPYC).", "pydefect, finite-size charge corrections, 5 runs: 2 to 3 s each on 4 vCPUs, summing to 11 s.", "Its runs, timed or not, include those on the perfect crystal, and the semilocal search for the defect's structures."]}}